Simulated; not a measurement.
{"material": "amorphous Sr₀.₅Ta₀.₅O₁.₀₇N₀.₄₆ on 4H-SiC", "family": "amorphous insulators on GaN and silicon carbide", "design": {"channel": "4H-SiC", "host": "Ta", "guest": "Sr", "share": 0.5, "nitrogen": 0.3}, "what": "band alignment of amorphous Sr₀.₅Ta₀.₅O₁.₀₇N₀.₄₆ on 4H-SiC(0001)", "method": "The line-up is the mean of 10 stacks in r²SCAN, and the insulator's edges are the median of 6 vibrating cells in dielectric-dependent PBE0. All were quenched with the learned potential PET-MAD. The channel's edges are HSE06's, with spin–orbit coupling. The code is our DFT code, but for the channel's lattice and spin–orbit shift and the permittivity, which are VASP's. The interfaces are abrupt, with no interlayer. A stack has a gap if r²SCAN gives it over 0.3 eV at its one k-point. The others are averaged in, and the barriers are unsound if they are the majority. The optical permittivity is from r²SCAN in VASP.", "check_against_measurements": {"summary": "Barriers for holes were compared with 18 photoemission values from three groups, mostly of simple oxides on GaN. A change of insulator within one group's values was 0.63 eV off, against 1.03 eV for predicting no change, but among the metal oxides alone it was hardly better than predicting no change. Barriers for electrons failed the same check (1.6 eV off, no better than no change), and oxynitrides, the interface's own dipole and the other properties are unchecked.", "properties": {"barrier for holes": {"bar": "missed, with an error in a change of 0.63 eV, where 0.5 was allowed and predicting no change gives 1.03", "least_change_taken_as_resolved": "0.65 eV"}}, "failed": {"barrier for electrons": "an error in a change of 1.63 eV, against a bar of 0.50 and 1.60 for predicting no change"}}, "known_limit": "Against 12 measured cases on GaN and SiC, ten of this method's conduction edges were within about 0.8 eV, as often high as low. MgO's was about 3 eV too low, and that of an oxide of Al and Ti 1.5 eV too high. So a change in the barrier for electrons between insulators was no better than predicting none.", "caveats": ["By our own rule, a cell is partly crystallised if its cations' strongest Bragg peak is over half a perfect crystal's. Glassy ones have 0.15 to 0.4 of it, and some lie between.", "The hybrid's gaps of these glasses can miss those of real films by about 2 eV either way. Silica's is 9.9 eV against a measured 8.9 (Afanas'ev and Stesmans, 2000), and MgO's barriers on GaN are 2.3 eV for holes and 0.1 for electrons, against a measured 1.2 and 2.8 (Supardan and colleagues, 2019)."], "percent_of_stacks_with_a_gap": 100.0, "channel_gap_ev": 3.137, "values": {"electron_barrier_ev": 0.248, "hole_barrier_ev": 1.297, "insulator_gap_ev": 4.682, "density_g_cm3": 5.936, "optical_permittivity": 3.784}, "standard_errors_of_sampling": {"electron_barrier_ev": 0.137, "hole_barrier_ev": 0.143, "insulator_gap_ev": 0.066, "density_g_cm3": 0.061, "optical_permittivity": 0.07}, "partly_crystallised_but_counted_with_the_rest": {"stacks": "0 of 10", "cells_of_the_glass": "0 of 6"}, "definitions": "The barrier for holes is the channel's valence edge less the insulator's, and that for electrons is the insulator's conduction edge less the channel's. By our own rule, the glass's valence edge passes over one filled level for every 20 anions, which in oxides usually puts it 0.2 to 0.7 eV under the highest, and with nitrogen can put it further. Its conduction edge passes over up to as many empty levels that are spread over fewer than ten atoms.", "run_times": ["r²SCAN and HSE06 on the channel's crystal in our DFT code (8 atoms): 8 s on 16 vCPUs (Intel Xeon).", "melt, quench and vibrations of the glass with PET-MAD, 6 runs (101 atoms): 1,736 to 1,939 s each on 4 vCPUs (AMD EPYC).", "r²SCAN relaxation of the glass in our DFT code, 6 runs (101 atoms): 140 to 644 s each on 16 vCPUs (AMD EPYC, Intel Xeon).", "levels of the glass in our DFT code, once with HSE06 and twice with dielectric-dependent PBE0, 6 runs (101 atoms): 223 to 635 s each on 16 vCPUs (AMD EPYC, Intel Xeon).", "melt and quench of the insulator on the channel with PET-MAD, 10 runs (274 atoms): 1,279 to 1,775 s each on 16 vCPUs (AMD EPYC).", "r²SCAN relaxation of the stack in our DFT code, 10 runs (370 atoms): 214 to 928 s each on 16 vCPUs (AMD EPYC, Intel Xeon)."]}